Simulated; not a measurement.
{"formula": "SrSO3", "space_group": "P2_1/m", "property": "effective masses", "method": {"name": "r²SCAN without spin–orbit coupling or phonons, as the bare bands' conductivity masses, averaged over each edge's carriers at 300 K", "program": "The DFT code and BoltzTraP2 26.3.1", "known_error": "In our tests against HSE06 with spin–orbit coupling, r²SCAN's mean masses were 8% off for the electrons of 12 semiconductors and 13% off for the holes of nine, which were mostly too light."}, "notes": ["A carrier's mass is the harmonic mean over directions.", "The distance to the next band is the least at one k-point, among the states within 0.1 eV of the edge.", "Coordinates of k are in the reciprocal axes of the conventional cell.", "The remaining notes are on the crystal's structure and ground state.", "The gap in r²SCAN is typically 20 to 30% too narrow, by our tests."], "structure": {"cell": {"a": 4.435, "b": 5.273, "c": 6.285, "beta": 105.89}, "sites": [["Sr", "2e", 0.1583, 0.25, 0.2776], ["S", "2e", 0.4237, 0.25, 0.8285], ["O", "2e", 0.7826, 0.25, 0.8745], ["O", "4f", 0.3164, 0.0212, 0.6758]], "relaxed_in": "r²SCAN", "starting_structure": "a calculated one from the Open Quantum Materials Database"}, "values": {"electron_mass_mₑ": 1.1, "electron_masses_by_direction_mₑ": {"at 22° from the normal to the bc plane": 0.85, "along b": 1.2, "at 8° from [10−1]": 1.5}, "electron_density_of_states_mass_mₑ": 1.8, "effective_density_of_conduction_states_at_300_K_per_cm3": 5.8e+19, "conduction_bottom_at": "near k = (0.5, 0.33, −0.5)", "distance_to_the_next_conduction_band_eV": 0.05, "hole_mass_mₑ": 2.8, "hole_masses_by_direction_mₑ": {"at 19° from [10−1]": 1.8, "along [101]": 2.6, "along b": 7.1}, "hole_density_of_states_mass_mₑ": 4.5, "effective_density_of_valence_states_at_300_K_per_cm3": 2.4e+20, "valence_top_at": "near k = (0.5, 0.33, −0.5)", "distance_to_the_next_valence_band_eV": 0.03}, "ground_state": {"method": "r²SCAN", "program": "dft", "energy_above_hull_meV_per_atom": 71, "magnetic_order": "none"}, "run_times": {"this_property": ["r²SCAN single point with band energies, 2 runs (10 atoms, 60 k-points): 7 s (bands at 2 k-points) and 21 s (bands at 108 k-points) on 4 vCPUs (AMD EPYC).", "r²SCAN single point with band energies, 4 runs (10 atoms, 60 k-points): from 7 s to 13 s (both of those: bands at 320 k-points) on 16 vCPUs (AMD EPYC), summing to 40 s.", "BoltzTraP2, band interpolation and Boltzmann transport (10 atoms, 4 bands, 610 irreducible k-points): 10 s on 4 vCPUs (AMD EPYC).", "Together these used 13 vCPU-minutes."]}}